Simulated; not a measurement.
{"formula": "LaPd3Rh4O12", "space_group": "Im-3", "property": "magnetic moments under pressure", "method": {"name": "r²SCAN, from cells of slightly less and more volume with the shape and atoms relaxed, at 0 K", "program": "dft", "known_error": "In our tests of r²SCAN on three strongly magnetic metals, the net moment's fall with pressure was within 12% of the measured one in two of them, but three times too small in YFe₂, and in 29 crystals whose d ln m/d ln V was 1 or more, another meta-GGA found no magnetic order in half, and typically differed by a factor of two in the rest."}, "notes": ["The remaining notes are on the crystal's structure and ground state.", "Without a U, r²SCAN can turn an insulating oxide or halide with moments into a metal.", "r²SCAN can give a metal moments that are too large, or that the real one lacks, and can choose the wrong order."], "caution": "The crystal's structure or ground state is in some doubt; see the notes after the results.", "values": {"log_moment_slope_with_log_volume": null, "hydrostatic_bulk_modulus_GPa": 237}, "structure": {"cell": {"a": 7.57}, "sites": [["La", "2a", 0, 0, 0], ["Pd", "6b", 0, 0.5, 0.5], ["Rh", "8c", 0.25, 0.25, 0.25], ["O", "24g", 0, 0.1737, 0.301]], "relaxed_in": "r²SCAN", "starting_structure": "a calculated one from the Alexandria database"}, "ground_state": {"method": "r²SCAN", "program": "dft", "energy_above_hull_meV_per_atom": 13, "magnetic_order": "ferromagnetic", "kind_of_order_is_decided_in_this_method": false}, "notes_on_the_results": {"notes": ["With 2% less and more volume (steps of 0.02 in ln V), and the shape and atoms relaxed, in the same magnetic order, the pressure changes by +4.98 and −4.52 GPa, which is a bulk modulus of 237 GPa.", "The moments are too weak for a slope, at 0.042 μB per atom. From the squeezed cell to the stretched one, the integral of the spin density's size is 0.041, 0.042 and 0.044 μB per atom.", "The remaining notes are on the crystal's structure and ground state.", "The magnetic order is undecided, since the lowest states are too close to rank with confidence.", "The ground state's Fermi level lies about 0.8 eV below a gap of about 0.5 eV, with 3 holes between them for every 20 atoms."]}, "run_times": {"this_property": ["r²SCAN relaxation in a fixed cell, 3 runs (20 atoms, 8×8×8 k-mesh, spin-polarised): from 33 s (1 step) to 39 s (3 steps) on 16 vCPUs (Intel Xeon), summing to 1.8 min."]}}